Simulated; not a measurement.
{"formula": "MnSbPoO6", "space_group": "Cc", "property": "relaxed structure and formation energy", "method": {"name": "r²SCAN+U (U = 1.7 eV on Mn)", "program": "our DFT code", "known_error": "On oxides and halides with a U in our tests, it missed measured formation enthalpies by 0.03 eV per atom and volumes by 1% on average."}, "notes": ["DFT took every step of the relaxation. No distortion of lower symmetry was looked for, except any that an order of spins or orbitals brings, so the crystal may be unstable against one.", "The values with spin–orbit coupling rest on a further run, with no atom moved and the spins started along c. All the others leave it out. In our tests on six compounds, our DFT code and VASP differed by 0.01 eV per atom on average in the coupling's effect on the formation energy.", "The hull is built from a list of measured and predicted phases of these elements, in the same method. Most of those were relaxed by a learned potential and then loosely by DFT, which in a few left the potential's cell as it was.", "The energies of the metals with a U, and of O₂, F₂ and Cl₂, each have a shift that is fitted to measured formation enthalpies.", "The density takes Po's mass number as 209.", "A label such as O1 counts that element's sites, in the structure's order.", "Through its 6 O, Mn shares edges with 3 Sb, and corners with 6 Po. Through its 6 O, Sb shares edges with 3 Mn, and corners with 6 Po. Through its 6 O, Po shares corners with 6 Mn and 6 Sb.", "Nearly all the compounds of Po from which the hull is built are copies of like elements' compounds, so a missing competing phase is likelier than usual.", "Polonium has no stable isotope, so this crystal is radioactive.", "Without spin–orbit coupling, the gap in r²SCAN+U of a compound of Pb, Bi or Po can be far wider than the real one, as it is in PbTe and Bi₂Te₃.", "With spin–orbit coupling a gap in r²SCAN+U is usually too narrow, so it needn't be nearer the real one than the gap without.", "r²SCAN+U can choose the wrong magnetic order, or give one to a crystal that really has none.", "With a U, an order of the d orbitals can distort a crystal far more than it really does."], "caution": "Some of these results are doubtful; see the notes after them.", "structure": {"cell": {"a": 5.169, "b": 9.152, "c": 9.561, "beta": 91.11}, "sites": [["Mn", "4a", 0, 0.1642, 0], ["Sb", "4a", 0.0003, 0.1666, 0.5002], ["Po", "4a", 0.483, 0.0038, 0.2502], ["O", "4a", 0.1479, 0.0134, 0.3757], ["O", "4a", 0.1709, 0.3126, 0.8926], ["O", "4a", 0.1756, 0.321, 0.3927], ["O", "4a", 0.311, 0.1671, 0.6237], ["O", "4a", 0.3209, 0.1785, 0.1143], ["O", "4a", 0.3614, 0.4973, 0.6025]], "relaxed_in": "r²SCAN+U (U = 1.7 eV on Mn)", "before_relaxation": {"source": "a guess, made by putting other elements into another crystal's structure, with its cell estimated from like compounds, by learned potentials and a fit to DFT's volumes", "space_group": "P-31c", "cell": {"a": 5.184, "c": 9.655}, "sites": [["Mn", "2c", "1/3", "2/3", 0.25], ["Sb", "2d", "2/3", "1/3", 0.25], ["Po", "2b", 0, 0, 0], ["O", "12i", 0.0113, 0.3735, 0.1442]]}}, "values": {"formation_energy_eV_per_atom": -1.591, "energy_above_hull_meV_per_atom": 25, "band_gap_eV": 1.32, "gap_is_direct": false, "least_direct_gap_eV": 1.4, "density_g_per_cm3": 7.07, "volume_Å3_per_atom": 12.56, "magnetic_order": "ferromagnetic", "kind_of_order_is_decided_in_this_method": true, "net_moment_μB_per_formula_unit": 4.0, "formation_energy_with_spin_orbit_eV_per_atom": -1.509, "band_gap_with_spin_orbit_eV": 1.1, "dimensions_of_bonding": 3, "is_polar": true, "nearest_neighbours_Å": {"Mn–O": 1.92, "Sb–O": 1.97, "Po–O": 2.13}, "neighbours": {"Mn": "6 O at 1.92 to 2.19 Å [MnO₆ octahedron, uneven bonds, angles 81 to 95°]", "Sb": "6 O at 1.97 to 2.02 Å [SbO₆ octahedron, angles 79 to 96°]", "Po": "6 O at 2.13 to 2.43 Å [PoO₆ octahedron, uneven bonds]", "O1, O3, O4 and O5": "1 Sb at 1.97 to 2.02 Å, 1 Po at 2.13 to 2.36 Å and 1 Mn at 1.95 to 2.19 Å", "O2 and O6": "1 Mn at 1.92 to 1.93 Å, 1 Sb at 1.97 to 1.98 Å (Mn–O–Sb 101 to 102°) and 1 Po at 2.36 to 2.43 Å"}, "shortest_distances_of_other_pairs_Å": {"Mn–Sb": 3.01, "Mn–Po": 3.73, "Sb–Po": 3.76}, "lowest_mixture_of_other_formulas": [{"formula": "MnSbO4", "space_group": "Cmmm", "share_of_atoms": 0.667, "formation_energy_eV_per_atom": -1.83, "structure_is_by_analogy": true}, {"formula": "PoO2", "space_group": "Pbca", "share_of_atoms": 0.333, "formation_energy_eV_per_atom": -1.189, "structure_is_by_analogy": true}], "energy_above_that_mixture_meV_per_atom": 25}, "notes_on_the_results": {"notes": ["The crystal's relaxation began in space group P-31c with 18 atoms in the primitive cell, and didn't keep that symmetry.", "The formation energy is relative to Mn's fitted energy, rhombohedral Sb, simple cubic Po and O₂'s fitted energy.", "The PoO₂ in the mixture lies 73 meV per atom below a measured form, which is in space group Fm-3m (COD 1534201).", "No other structure of this formula was found to lie lower.", "Occupations of the d shells' natural orbitals, out of 1 for each spin, with U = 1.7 eV on Mn: Mn, majority 1.00, 0.99 × 2, 0.98, 0.46 and minority 0.25, 0.15, 0.08, 0.07, 0.06.", "The electrons with a U may settle in several states, and this is the lowest that a search found in this cell. The orbitals with a U have less symmetry than the starting structure, and the atoms were free to follow.", "The band gap is indirect, from a point near k = (0.26, 0.56, −0.4) to a point near k = (0, 0.67, 0). Both edges of the gap belong to the majority spin. The least direct gap within one spin lies at a point near k = (0.26, 0.56, −0.39). Here k is in the reciprocal axes of the conventional cell."]}, "run_times": {"relaxation_and_ground_state": ["Our DFT code, r²SCAN+U single point, 12 runs (18 atoms, spin-polarised): from 15 s (24 k-points, light settings) to 98 s (48 k-points) on 4 vCPUs, summing to 12 min.", "Our DFT code, r²SCAN+U single point, 11 runs (spin-polarised, light settings): from 20 s (36 atoms, 24 k-points) to 86 s (72 atoms, 12 k-points) on 16 vCPUs, summing to 7.1 min.", "Our DFT code, r²SCAN+U search for the lowest filling of the orbitals, 3 runs (18 atoms, 12 k-points, spin-polarised, light settings): 9 s to 2.0 min each on 4 vCPUs, summing to 2.4 min.", "Our DFT code, r²SCAN+U relaxation, 5 runs (spin-polarised): from 1.9 min (18 atoms, 160 k-points, 2 steps) to 14 min (18 atoms, 196 k-points, 15 steps) on 16 vCPUs (Intel Xeon), summing to 32 min.", "Our DFT code, r²SCAN+U single point with band energies, 3 runs (18 atoms, 160 k-points, spin-polarised): from 68 s (bands at 17 k-points) to 2.0 min (bands at 80 k-points) on 16 vCPUs (Intel Xeon), summing to 4.3 min.", "Our DFT code, r²SCAN+U single point with band energies (18 atoms, 30 k-points, bands at 16 k-points, spin-polarised): 2.0 min on 4 vCPUs (Intel Xeon).", "Our DFT code, r²SCAN+U+SOC single point with band energies, 2 runs (18 atoms, 30 k-points): 2.7 min (bands at 16 k-points) and 13 min (with a search for the band edges over many further k-points) on 16 vCPUs.", "Together these used 17 vCPU-hours."]}}